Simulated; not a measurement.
{"material": "amorphous Mo₅₂Zr₃₆Co₁₂", "nominal_atomic_percent": {"Co": 12.0, "Mo": 52.0, "Zr": 36.0}, "how_its_cells_were_made": "The learned potential PET-OMat-S 1.0 cooled 6 melts of about 100 atoms (starting temperature 2000 to 2300 K) at 16 to 18 K/ps, with its pressure corrected to DFT's, to 45% of their starting temperature, and then to 300 K in a few ps. VASP, in r²SCAN at one k-point, with collinear spin from a ferromagnetic start, then relaxed each glass's atoms and volume at 0 K. So fast a quench leaves more disorder than a real glass has, and the composition may really crystallise or unmix.", "cell": "Number 4 of 6. One cell's values scatter about the glass's.", "atoms_in_the_cell": {"Co": 12, "Mo": 52, "Zr": 36}, "structure": {"method": "A learned potential's quench, relaxed in r²SCAN by VASP.", "cubic_cell_side_angstrom": 12.108, "positions_angstrom": {"Co": [[3.4, 7.92, 1.42], [6.61, 10.09, 1.18], [5.7, 9.76, 10.42], [5.79, 0.53, 1.26], [9.13, 10.62, 0.87], [0.61, 1.96, 12.04], [4.78, 9.17, 7.99], [4.6, 5.15, 9.47], [2.63, 6.26, 5.15], [5.78, 2.41, 12.07], [3.01, 5.7, 2.65], [4.74, 11.34, 2.79]], "Mo": [[5.88, 4.81, 11.37], [9.63, 10.71, 10.55], [9.66, 3.86, 4.22], [0.48, 7.19, 10.13], [9.99, 0.85, 0.59], [4.6, 0.44, 10.86], [8.09, 6.04, 4.85], [3.91, 6.54, 7.33], [1.93, 8.53, 8.11], [8.0, 1.49, 4.95], [7.6, 5.24, 2.17], [1.68, 0.15, 10.93], [8.22, 4.84, 9.59], [0.65, 4.47, 11.28], [0.29, 2.85, 4.44], [10.6, 5.06, 6.14], [2.65, 1.19, 4.1], [5.93, 5.01, 7.0], [8.22, 3.52, 11.67], [9.9, 11.13, 8.0], [0.47, 0.15, 4.87], [5.57, 11.72, 8.59], [6.62, 3.9, 4.48], [8.44, 6.67, 7.41], [11.93, 11.26, 0.46], [3.71, 7.81, 10.19], [10.18, 1.32, 3.56], [3.28, 1.07, 8.77], [1.98, 1.81, 6.54], [10.47, 5.59, 11.51], [7.75, 0.4, 7.2], [9.45, 7.56, 9.82], [6.25, 7.78, 6.37], [11.99, 8.22, 2.6], [10.17, 11.57, 5.6], [10.56, 3.06, 10.69], [9.97, 6.11, 2.2], [7.8, 9.01, 11.4], [3.47, 3.64, 7.93], [3.18, 11.3, 6.86], [0.47, 6.33, 1.08], [3.2, 10.74, 4.57], [1.11, 4.31, 6.65], [11.31, 0.52, 10.17], [10.39, 7.26, 4.75], [11.91, 9.8, 10.0], [2.35, 7.95, 3.47], [0.94, 6.84, 6.68], [2.04, 5.45, 9.09], [0.33, 1.04, 2.27], [3.66, 8.59, 5.82], [8.18, 6.4, 11.95]], "Zr": [[7.59, 9.64, 8.41], [8.58, 9.2, 5.43], [3.45, 3.93, 4.81], [0.56, 11.56, 7.85], [3.1, 5.88, 11.95], [8.8, 1.5, 9.41], [5.31, 9.08, 3.29], [5.18, 1.85, 6.49], [5.99, 2.68, 9.34], [1.6, 8.84, 11.99], [7.87, 2.36, 2.04], [0.83, 2.56, 9.12], [10.87, 3.58, 1.59], [10.81, 8.39, 7.59], [6.28, 7.09, 9.41], [3.18, 1.01, 1.26], [0.57, 9.4, 5.34], [11.08, 5.21, 8.7], [10.8, 1.99, 6.79], [10.7, 10.57, 3.0], [10.58, 8.41, 0.18], [3.08, 10.39, 9.58], [4.26, 10.22, 0.38], [5.18, 6.3, 4.03], [0.43, 5.55, 3.89], [5.69, 7.39, 0.64], [8.28, 8.24, 2.37], [7.31, 12.04, 11.54], [5.93, 10.86, 5.79], [1.77, 10.58, 2.46], [7.75, 11.49, 2.93], [4.97, 4.05, 1.82], [5.37, 1.48, 3.62], [8.16, 3.54, 6.96], [3.25, 3.06, 10.97], [1.84, 3.62, 1.92]]}}, "density": {"method": "The volume that VASP's r²SCAN gave after the learned potential's quench.", "known_error": "Against 31 measured amorphous metals it was 3% high on average, and its root-mean-square error in a change was 9%.", "g_per_cm3": 8.4}}